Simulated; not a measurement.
{"formula": "Sr6YMn0.5Sc0.5(BO3)6", "space_group": "P-1", "property": "random alloy", "of": {"alloy": "Sr6YMn1-xScx(BO3)6", "x": 0.5}, "method": {"name": "r²SCAN+U (U = 1.7 eV on Mn) on a special quasirandom cell of 128 atoms, at 0 K and without the entropy of mixing; the gap is HSE06's without spin–orbit coupling, from that cell's highest filled level to its lowest empty one", "program": "The DFT code, and icet 4.0 for the arrangement", "known_error": "In our tests on 44 magnetic insulators of 3d metals, HSE06 missed the measured gap, mostly an edge of absorption, by 0.7 eV on average, and was usually too wide."}, "notes": ["The gap is that of one small arrangement, whose outermost levels may lie on a few atoms, so it can differ in a larger cell.", "In our tests two codes' mixing energies differed by up to 1.3 meV per atom, which here would be 0.17 eV in the interaction parameter.", "r²SCAN+U can choose the wrong magnetic order for an end member, or give one to a crystal that really has none.", "The cell holds only 2 Mn atoms, so it is a rough stand-in for a random alloy.", "The distances are means over each shared site's 6 nearest atoms."], "values": {"band_gap_eV": 3.02, "mixing_energy_meV_per_atom": 0.5, "interaction_parameter_eV_per_shared_site": 0.068, "formation_energy_eV_per_atom": -3.195, "net_spin_moment_μB_per_atom": 0.06, "mean_sizes_of_spin_moments_in_atomic_spheres_μB": {"Mn": 3.4}, "density_g_per_cm3": 4.24, "volume_Å3_per_atom": 12.44, "volume_above_vegards_law_percent": 0.0, "mean_nearest_neighbour_distances_Å": {"Mn–O": 2.04, "Sc–O": 2.09}}, "structure": {"cell": {"a": 7.672, "b": 7.679, "c": 7.752, "alpha": 104.85, "beta": 105.37, "gamma": 105.21}, "sites": [["Sr", "2i", 0.1628, 0.264, 0.651], ["Sr", "2i", 0.267, 0.6487, 0.1613], ["Sr", "2i", 0.3503, 0.8352, 0.7358], ["Y", "1a", 0, 0, 0], [{"Mn": 0.5, "Sc": 0.5}, "1h", 0.5, 0.5, 0.5], ["B", "2i", 0.0467, 0.3762, 0.2967], ["B", "2i", 0.2963, 0.0458, 0.3781], ["B", "2i", 0.3785, 0.2972, 0.0408], ["O", "2i", 0.0124, 0.8168, 0.7244], ["O", "2i", 0.0706, 0.5512, 0.8045], ["O", "2i", 0.1839, 0.2756, 0.9841], ["O", "2i", 0.1967, 0.9287, 0.4515], ["O", "2i", 0.2266, 0.4989, 0.4321], ["O", "2i", 0.2758, 0.9863, 0.1872], ["O", "2i", 0.4306, 0.2268, 0.4982], ["O", "2i", 0.446, 0.1894, 0.9241], ["O", "2i", 0.4978, 0.5652, 0.7851]], "relaxed_in": "r²SCAN+U", "starting_structure": "one between the relaxed Sr6YMn(BO3)6 and Sr6YSc(BO3)6, both begun in the structure of Sr6YMn(BO3)6, which is a calculated one from the Materials Cloud three-dimensional crystals database, as copied in the data set Massive Atomic Diversity"}, "ground_state": {"method": "r²SCAN+U", "program": "dft", "energy_above_hull_meV_per_atom": 1}, "notes_on_the_results": {"notes": ["The cell's spins were started in the ferromagnetic order that was found for Sr6YMn(BO3)6, with its ions' orbitals filled as in the end members. No other start was tried, so a lower state may exist, and a real alloy's spins may be disordered. The mixing energy is taken from each end member's own lowest state, which for Sr6YSc(BO3)6 has no moments.", "The structure is the supercell's average, in Sr6YMn(BO3)6's symmetry, and the atoms lie up to 0.07 Å from its sites. A learned potential took the relaxation's first steps, and DFT finished it.", "The formation energy is relative to fcc Sr (ferromagnetic in r²SCAN, unlike the real metal; the moments lower that metal by about 8 meV per Sr atom), hcp Y (ferromagnetic in r²SCAN, unlike the real metal; the moments lower that metal by about 40 meV per Y atom), Mn's fitted energy, hcp Sc (ferromagnetic in r²SCAN, unlike the real metal; the moments lower that metal by about 40 meV per Sc atom), α-rhombohedral B and O₂'s fitted energy.", "The SrB₂O₄ on the hull lies 7 meV per atom below a measured form, which is in space group Pbcn (COD 2004652)."]}, "run_times": {"this_property": ["The learned potential PET-OMat, first guess at the structure, which DFT may not use (32 atoms): 10 s on 4 vCPUs (AMD EPYC).", "r²SCAN+U single point (32 atoms, 3×3×3 k-mesh, spin-polarised): 14 s on 16 vCPUs (AMD EPYC).", "r²SCAN+U search for the lowest filling of the orbitals, 3 runs (32 atoms, spin-polarised, light settings): from 22 s (8 k-points) to 4.3 min (2×2×2 k-mesh) on 4 vCPUs (AMD EPYC), summing to 5.0 min.", "r²SCAN+U single point, 24 runs (spin-polarised): from 10 s (32 atoms, 18 k-points, light settings) to 41 s (64 atoms, 24 k-points, light settings) on 16 vCPUs, summing to 7.8 min.", "r²SCAN+U relaxation, 6 runs (spin-polarised): from 48 s (32 atoms, 100 k-points, 2 steps) to 2.1 min (32 atoms, 54 k-points, 14 steps) on 16 vCPUs, summing to 7.1 min.", "r²SCAN+U single point with band energies, 3 runs (32 atoms, 120 k-points, spin-polarised): from 45 s (bands at 30 k-points) to 88 s (bands at 124 k-points) on 16 vCPUs (AMD EPYC), summing to 3.2 min.", "The learned potential PET-MAD, first guess at the structure, which DFT may not use (32 atoms): 20 s on 4 vCPUs (AMD EPYC).", "r²SCAN single point, 2 runs (32 atoms, 3×3×3 k-mesh, spin-polarised): 12 to 16 s each on 16 vCPUs (AMD EPYC).", "r²SCAN relaxation, 3 runs (32 atoms): from 11 s (18 k-points, 5 steps) to 24 s (120 k-points, 2 steps) on 16 vCPUs (AMD EPYC), summing to 52 s.", "r²SCAN single point with band energies, 3 runs (32 atoms, 120 k-points): from 25 s (bands at 17 k-points) to 47 s (bands at 129 k-points) on 16 vCPUs (AMD EPYC), summing to 1.8 min.", "The learned potential PET-OMat, relaxations of the shaken end members, with the choice of their supercell (128 atoms): 91 s on 4 vCPUs (AMD EPYC).", "icet and the learned potential PET-OMat, search for a special quasirandom structure, and its relaxation to start DFT from (128 atoms): 67 s on 4 vCPUs (AMD EPYC).", "r²SCAN+U relaxation (128 atoms, 8 k-points, spin-polarised, 7 steps): 4.3 min on 16 vCPUs (AMD EPYC).", "r²SCAN+U single point (128 atoms, 3×3×3 k-mesh, spin-polarised): 5.2 min on 16 vCPUs (AMD EPYC).", "r²SCAN+U single point with band energies, 2 runs (128 atoms, 3×3×3 k-mesh, spin-polarised): 11 min (bands at 45 k-points) and 12 min (bands at 55 k-points) on 16 vCPUs (AMD EPYC).", "HSE06 single point with band energies (128 atoms, 4 k-points, bands at 2 k-points, spin-polarised): 4.8 min on 32 vCPUs (AMD EPYC).", "Together these used 18 vCPU-hours.", "Its runs, timed or not, include those on its pure end members."]}}